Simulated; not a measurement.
{"formula": "CuZn2AlTe4", "space_group": "I-42m", "property": "point defect", "of": {"defect": "N on Te's site"}, "method": {"name": "HSE06 supercell at one k-point, with the atoms held where r²SCAN+rVV10 left them after a search in PBEsol, and corrected for its size", "program": "VASP 6.6.1, with our DFT code for the band gap and the permittivities, and pydefect 0.10.1 for the correction", "known_error": "Only two deep acceptors' levels were checked, which were 0.06 and 0.13 eV deeper than measured."}, "notes": ["Charges from +1 to −1 were calculated, in a supercell of 48 atoms whose images lie 11.3 Å apart. There, at one mean-value k-point, away from Γ, VASP relaxed seven defect structures with PBEsol, and then, with r²SCAN+rVV10, the best at each charge that the defect held. A relaxation stops, often at its first step in the second functional, once it is predicted to gain under 4 meV more in the first or 8 meV in the second, and that gain is counted. One that runs out of steps may have up to 50 meV left. The size correction (after Kumagai and Oba) uses a static permittivity of 10.2 to 10.3 by axis.", "Only the nearest neighbours are listed, so longer bonds may be left out.", "A shallow level's depth isn't the hybrid's own, since the model takes its mass and permittivity from the study in r²SCAN.", "The remaining notes are on the crystal's structure and ground state.", "r²SCAN+rVV10 puts Cu's and Ag's filled d levels too high, so such a compound's gap is typically 0.6 to 1.1 eV too narrow, and can close.", "With spin–orbit coupling a gap in r²SCAN+rVV10 is usually too narrow, so it needn't be nearer the real one than the gap without."], "caution": "Some of these results are doubtful; see the notes after them.", "values": {"host_band_gap_eV": 2.26, "stable_charges": [0, -1], "transition_levels": [{"charges": "0/-1", "above_valence_band_eV": 0.05, "below_conduction_band_eV": 2.2, "kind": "shallow acceptor"}]}, "structure": {"cell": {"a": 6.049, "c": 12.053}, "sites": [["Cu", "2a", 0, 0, 0], ["Zn", "4d", 0, 0.5, 0.25], ["Al", "2b", 0, 0, 0.5], ["Te", "8i", 0.2457, 0.2457, 0.1226]], "relaxed_in": "r²SCAN+rVV10", "starting_structure": "a calculated one from the Alexandria database"}, "ground_state": {"method": "r²SCAN+rVV10", "program": "our DFT code", "energy_above_hull_meV_per_atom": 0, "magnetic_order": "none"}, "notes_on_the_results": {"notes": ["VASP then ran HSE06 on two of the defect's structures and on the perfect cell, with the atoms held. Those are the states that were stable in r²SCAN or might become so, and the hybrid hasn't tested any other charge. The valence-band top is the perfect cell's highest level, moved by r²SCAN's step from its k-point to the true top, and the gap of 2.3 eV is HSE06's by our DFT code. These values leave out spin–orbit coupling, which narrows the ground state's gap by 0.18 eV.", "As the Fermi level rises through the gap, the defect's charge goes from 0 to −1. (0/−1) is shallow: no deeper state of its hole was found, and a hydrogen-like model with a calculated band mass of 0.42 free-electron masses binds it by roughly 0.054 eV. No positive state was found to be stable in the gap.", "Counting from the valence-band top, the study from r²SCAN+rVV10's energies, in the same gap, has (0/−1) shallow, about 0.054 eV from the valence-band top by a hydrogen-like model.", "At a charge of −1, it has 1 Al at 1.85 Å, 1 Cu at 1.99 Å and 2 Zn at 1.99 Å, where Te had 1 Cu at 2.57 Å, 2 Zn at 2.63 Å and 1 Al at 2.63 Å, and one Cu atom has moved 0.8 Å towards the defect's site.", "In HSE06 some of the charge is in a band at a charge of 0, so that state is left out.", "These further numbers aren't settled. A state at a charge of 0 isn't counted, since some of the charge is in a band. If it is counted, then by HSE06's own states, at 0 and −1, (0/−1) lies 0.07 eV above the valence-band top. The energy of so spread a hole depends on the cell. At its one k-point, the perfect crystal's highest filled level lies 0.16 eV below the valence-band top, and the hole gains up to 0.10 eV by exchange with itself."]}, "run_times": {"this_property": ["Our DFT code, r²SCAN single point, 2 runs (8 atoms): 7 s (75 k-points) and 10 s (200 k-points) on 4 vCPUs (AMD EPYC).", "Our DFT code, r²SCAN single point with band energies, 3 runs (8 atoms, 75 k-points): from 7 s (bands at 13 k-points) to 11 s (bands at 49 k-points) on 4 vCPUs (AMD EPYC), summing to 27 s.", "Our DFT code, HSE06 single point with band energies (8 atoms, 75 k-points, bands at 4 k-points): 73 s on 16 vCPUs (AMD EPYC).", "Our DFT code, r²SCAN DFPT Γ-point phonons, permittivity and Born charges with their ground state (8 atoms, 75 k-points, 7×7×7 k-mesh for the density and further k-points of its own for the field's response): 34 s on 16 vCPUs (AMD EPYC).", "pydefect, finite-size charge corrections, 7 runs: 2 to 3 s each on 4 vCPUs (AMD EPYC), summing to 19 s.", "Its runs, timed or not, include those on the perfect crystal, and the semilocal search for the defect's structures."]}}